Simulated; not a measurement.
{"formula": "FeBr3", "space_group": "P1", "property": "band gap", "method": {"name": "HSE06, without phonons or spin–orbit coupling", "program": "dft", "known_error": "In our tests on 44 magnetic insulators of 3d metals, HSE06 missed the measured gap, mostly an edge of absorption, by 0.7 eV on average, and was usually too wide."}, "notes": ["Whether the gap is direct is judged in the zone of the magnetic cell, which is twice as large as the crystal's primitive cell and folds its bands.", "Excitations within a partly filled d shell can absorb light far below this gap.", "The remaining notes are on the crystal's structure and ground state.", "r²SCAN+U+rVV10 can choose the wrong magnetic order, or give one to a crystal that really has none."], "caution": "The crystal's structure or ground state is in some doubt; see the notes after the results.", "values": {"band_gap_eV": 2.65, "gap_type": "direct", "least_direct_gap_eV": 2.65, "sizes_of_the_largest_moments_within_atomic_spheres_μB": {"Fe": 3.86, "Br": 0.19}}, "measured": ["Measured on FeBr3 (R-3): ordered moment 4.9 μB (single crystal, for Fe, 4.8 K, single-crystal neutron diffraction)."], "structure": {"cell": {"a": 3.851, "b": 7.409, "c": 9.741, "alpha": 100.53, "beta": 101.71, "gamma": 104.62}, "sites": [["Fe", "1a", 0, 0, 0], ["Fe", "1a", 0.4744, 0.4041, 0.5431], ["Br", "1a", 0.2642, 0.0814, 0.4364], ["Br", "1a", 0.482, 0.5922, 0.3811], ["Br", "1a", 0.6506, 0.1977, 0.1061], ["Br", "1a", 1.0969, 0.4828, 0.7072], ["Br", "1a", 0.8912, 0.7111, 0.0615], ["Br", "1a", 0.8601, 0.9685, 0.7559]], "relaxed_in": "r²SCAN+U+rVV10 (U = 2.5 eV on Fe)", "starting_structure": "a guess, made by putting other elements into another crystal's structure, and relaxing or resizing it with learned potentials"}, "ground_state": {"method": "r²SCAN+U+rVV10", "program": "dft", "energy_above_hull_meV_per_atom": 85, "band_gap_eV": 1.8, "magnetic_order": "antiferromagnetic"}, "notes_on_the_results": {"notes": ["The remaining notes are on the crystal's structure and ground state.", "The crystal's relaxation moved far from the starting structure.", "The crystal's structure is within 0.1 Å of space group Cm.", "The crystal lies 85 meV per atom above another structure of this formula, one from the Materials Project in space group R-3."]}, "run_times": {"this_property": ["HSE06 single point with band energies (16 atoms, 18 k-points, bands at 8 k-points, spin-polarised): 73 s on 32 vCPUs (Intel Xeon)."]}}